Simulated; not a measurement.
{"fragment": "(CH3)3CNH", "formula": "C4H10N", "face": "tetragonal MoSi₂(112)", "about": "Part of a network of reactions for the thermal atomic layer deposition of MoSi2 on itself. The slab was cut from the crystal at rev-vdW-DF2's lattice (a = 3.215, c = 7.867 Å), and is 8.3 Å thick, with its lowest 57% of atoms held and Si outermost. In rev-vdW-DF2 it had the lowest surface energy of 19 endings of 9 low-index faces that aren't polar, each in its smallest cell, at chemical potentials midway between those of the film's equilibria with its two neighbouring solids. In rev-vdW-DF2's tests of this slab with Cl, CO and an adatom, a finer k-mesh than the energies' moved an energy of adsorption by up to 0.02 eV (1.8%), a wider cell (where the site was the same) by 0.03 eV (2.3%), and more held layers by 0.09 eV (7.4%), where the percentages are of those energies' mean size. Its outer atoms shift off their symmetric places, in patterns that lie within 0.02 eV a cell of one another. The film is taken to be this form of the crystal, though it may grow in another, or be amorphous.", "method": "Plane-wave PAW DFT. rev-vdW-DF2 made the structures and vibrations, from starts that learned potentials proposed, and r²SCAN+rVV10, optB88-vdW and RPBE are single points on those structures. optB88-vdW is close kin to rev-vdW-DF2, so their agreement shows little, and RPBE has no dispersion, so it binds large fragments too weakly. A star marks what is adsorbed. Each fragment is alone in its cell on a clean face, where a film that grows is crowded and rough. Energies are electronic, with no zero-point energy unless they say so. The slab is Mo24Si60, with its lowest 48 atoms held, in a cell of 1.24 nm² by 27.5 Å, with a dipole correction. Its k-mesh is 2×2 shifted for structures and 3×3 for energies, which are extrapolated from a Gaussian smearing of 0.2 eV. Each energy had a search for lower electronic states. rev-vdW-DF2's also tested for a magnet, and the other methods have spin only where it found one. Free molecules and solids were relaxed in rev-vdW-DF2 too, in cells and meshes of their own, and each method has one cutoff for them and the slab. Atoms count as bonded within 1.22 times the sum of their covalent radii plus 0.1 Å, and hollows of different stacking aren't told apart. Wavenumbers are with the slab held still, so by the reduced mass the stretch of a bond to one of its atoms is too low, by up to about half where that atom is much the lighter.", "search": "The learned potential PET-MAD relaxed 112 starts, which were made by docking it at random sites. It then tried 96 changes to the lowest. Another learned potential relaxed 144 more starts. DFT relaxed 5 of the proposed structures.", "known_errors": ["Against 9 binding energies of H, O and small molecules on Ru, Rh and Ir, derived from measurements, the mean absolute error was 0.33 eV (29% of the mean size) in rev-vdW-DF2, 0.49 (43%) in r²SCAN+rVV10, 0.33 (29%) in optB88-vdW and 0.29 (25%) in RPBE. In rev-vdW-DF2, all of them were too strong. RPBE's error is mostly that of NH₃ and two alkanes, which it binds too weakly or not at all. In rev-vdW-DF2, 7 differences between them of over 0.2 eV (0.61 on average) were 25% off, and 100% had the right sign. So rev-vdW-DF2 missed our pass mark (0.2 eV and 25%, with differences under 50% off and 85% right in sign). Trends between faces are barely tested. No measured case had a halogen, a precursor or a large ligand, or was on Mo or a compound.", "A random 75 early fragments were searched again, about three times as hard and from another seed. In rev-vdW-DF2 that found a state over 0.1 eV lower (3% of a mean formation energy) in 6 of them, by at most 0.8 eV. The larger ones among them had had about 50 to 65 starts on PET-MAD, where later ones have 112."], "formation_energy_eV": {"reaction": "4 CH4(g) + NH3(g) → (CH3)3CNH* + 4.5 H2(g)", "rev-vdW-DF2": 1.4, "r²SCAN+rVV10": 1.64, "optB88-vdW": 1.28, "RPBE": 2.85, "range": "1.57 eV, 88% of their mean size (0.36 eV without RPBE)", "signs": "agree"}, "in_rev-vdW-DF2": {"bonded": "N to 1 Si", "bonds_to_the_slab_Å": {"N14–Si(s)": [1.73]}, "own_bonds_Å": {"C1–C5": 1.53, "C5–C6": 1.54, "C5–C10": 1.53, "C5–N14": 1.48}, "bader_charge_e": -0.74, "bader_charges_e": {"C1": 0.02, "C5": 0.37, "C6": 0.02, "C10": 0.01, "N14": -1.46}, "work_function_eV": {"clean": 4.58, "with_it": 4.17}, "largest_move_of_a_slab_atom_Å": 0.18, "poses_and_their_eV_above_it_on_the_structures_mesh": [["N to 1 Si", 0.0], ["N to 1 Mo and 1 Si", 0.32]], "structure_Å": "C1 0.00 0.00 4.30; H2 1.07 -0.24 4.26; H3 -0.12 1.09 4.40; H4 -0.42 -0.47 5.21; C5 -0.71 -0.51 3.05; C6 -2.21 -0.17 3.13; H7 -2.74 -0.53 2.23; H8 -2.36 0.92 3.19; H9 -2.67 -0.64 4.01; C10 -0.53 -2.03 2.94; H11 0.54 -2.28 2.86; H12 -0.94 -2.53 3.82; H13 -1.05 -2.43 2.05; N14 -0.09 0.17 1.89; H15 0.41 1.02 2.16; Si(s) -0.16 0.00 0.18"}, "run_times": ["a search for a fragment's poses with the learned potential PET-MAD (99 atoms): 1,121 s on 16 vCPUs (AMD EPYC).", "relaxations with a learned potential, and not DFT (99 atoms): 9 s on one shared H100.", "rev-vdW-DF2 relaxation of a slab, 6 runs (84 to 99 atoms): 23 to 293 s each on 16 vCPUs (AMD EPYC).", "rev-vdW-DF2 single point on a slab, with a search for lower electronic states, 3 runs (84 to 99 atoms): 18 to 210 s each on 16 vCPUs (AMD EPYC).", "r²SCAN+rVV10 single point on a slab, with a search for lower electronic states, 2 runs (84 to 99 atoms): 123 to 202 s each on 16 vCPUs (AMD EPYC).", "optB88-vdW single point on a slab, with a search for lower electronic states, 2 runs (84 to 99 atoms): 34 to 36 s each on 16 vCPUs (AMD EPYC).", "RPBE single point on a slab, with a search for lower electronic states, 2 runs (84 to 99 atoms): 23 to 26 s each on 16 vCPUs (AMD EPYC).", "rev-vdW-DF2 force constants of an adsorbate by finite differences in the DFT code, 3 runs (99 atoms): 565 to 1,082 s each on 16 vCPUs (AMD EPYC)."]}